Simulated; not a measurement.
{"formula": "CuZn2SeO6", "space_group": "C2/c", "property": "band gap and magnetic moments under pressure", "method": {"name": "r²SCAN, from cells of slightly less and more volume with the shape and atoms relaxed, at 0 K", "program": "dft", "known_error": "In our tests of r²SCAN on nine mostly stiff crystals without moments, the gap's dE/d ln V was on average 1.0 eV from the measured one and its dE/dP 7 meV per GPa, though a soft crystal's error per GPa can be many times that, and those tests say nothing of a magnet's slopes."}, "notes": ["The remaining notes are on the crystal's structure and ground state.", "r²SCAN can choose the wrong magnetic order, or give one to a crystal that really has none."], "caution": "The crystal's structure or ground state is in some doubt; see the notes after the results.", "values": {"gap_slope_with_pressure_meV_per_GPa": 19.7, "gap_slope_with_log_volume_eV": -3.11, "least_direct_gap_slope_with_log_volume_eV": -2.95, "log_moment_slope_with_log_volume": -0.02, "hydrostatic_bulk_modulus_GPa": 157}, "structure": {"cell": {"a": 9.332, "b": 8.584, "c": 5.316, "beta": 93.59}, "sites": [["Cu", "4e", 0, 0.0825, 0.25], ["Zn", "8f", 0.1782, 0.3981, 0.287], ["Se", "4e", 0, 0.7436, 0.25], ["O", "8f", 0.0936, 0.2446, 0.0588], ["O", "8f", 0.1143, 0.0974, 0.6451], ["O", "8f", 0.1237, 0.3967, 0.6427]], "relaxed_in": "r²SCAN", "starting_structure": "a calculated one from the Alexandria database"}, "ground_state": {"method": "r²SCAN", "program": "dft", "energy_above_hull_meV_per_atom": 74, "band_gap_eV": 0.84, "magnetic_order": "antiferromagnetic"}, "notes_on_the_results": {"notes": ["With 2% less and more volume (steps of 0.02 in ln V), and the shape and atoms relaxed, in the same magnetic order, the pressure changes by +3.28 and −3.01 GPa, which is a bulk modulus of 157 GPa. Each 1% of volume changes a by 0.42%, b by 0.27% and c by 0.31%, and the angles too.", "The r²SCAN gap changes by +63 meV when squeezed and by −62 meV when stretched, so dE/d ln V is −3.11 eV and dE/dP is 19.7 meV per GPa.", "The least direct gap changes by +60 meV when squeezed and by −59 meV when stretched, so its dE/d ln V is −2.95 eV and its dE/dP is 18.8 meV per GPa.", "The integral of the spin density's size, which is 0.11 μB per atom, changes by +0.03% when squeezed and by −0.04% when stretched, so d ln m/d ln V is −0.02.", "The remaining notes are on the crystal's structure and ground state.", "Without a U, the gap in r²SCAN of a compound with moments on an open d shell can be several times too narrow."]}, "run_times": {"this_property": ["r²SCAN relaxation in a fixed cell, 9 runs (40 atoms, 96 k-points, spin-polarised): from 92 s to 5.5 min (both of those: 5 steps) on 16 vCPUs, summing to 24 min.", "r²SCAN single point with band energies, 3 runs (40 atoms, 96 k-points, bands at 42 k-points, spin-polarised): 67 s to 1.7 min each on 16 vCPUs (Intel Xeon), summing to 4.3 min.", "Together these used 7.7 vCPU-hours."]}}